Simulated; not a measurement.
{"formula": "CoSn3", "space_group": "Cmce", "property": "dilute substitutional solute", "of": {"solute": "Ge"}, "method": {"name": "r²SCAN supercell, relaxed in a fixed cell and corrected for its strain", "program": "dft", "known_error": "In pure non-magnetic metals, plain r²SCAN missed 22 measured heats of solution by 0.13 eV on average and up to 0.5, 32 changes of volume by 0.6 Å³ and up to 3.8, with transition metals' the worst, and 18 bindings with a vacancy by 0.07 eV and up to 0.2, and all three heats at saturation were 0.3 to 0.7 eV too high; no compound was checked; no magnet was checked in this functional."}, "notes": ["One atom of Ge took the place of one of Sn or Co in an antiferromagnetic supercell of 64 atoms that repeats every 8.9 Å, and the atoms were relaxed in the fixed cell. Each of three unlike sites was calculated.", "An element's sites are numbered in the order in which the structure lists them.", "The values leave out spin–orbit coupling.", "The remaining notes are on the crystal's structure and ground state.", "r²SCAN puts the magnetic metals Cr, Fe and Co too low in energy beside many of their compounds, so one that has been made can seem unstable, most of all where that element is among its competing phases. r²SCAN puts grey tin, the reference for Sn, about 0.1 eV per atom too far below white tin, the metal (against the real difference in Mehl et al., arXiv:2010.07168). So a metal's formation energy can be about 0.1 eV too high for each Sn atom, as our fit to measured intermetallics also finds, with a wide scatter. That changes its energy above the hull only where elemental Sn is a competing phase.", "r²SCAN can give a metal moments that are too large, or that the real one lacks, and can choose the wrong order."], "caution": "Some of these results are doubtful; see the notes after them.", "structure": {"cell": {"a": 17.213, "b": 6.259, "c": 6.277}, "sites": [["Co", "8d", 0.0789, 0, 0], ["Sn", "8f", 0, 0.162, 0.3386], ["Sn", "16g", 0.1652, 0.2036, 0.7046]], "relaxed_in": "r²SCAN", "starting_structure": "a calculated one from the Materials Project"}, "values": {"heat_of_solution_from_its_element_eV": null, "heat_of_solution_at_saturation_eV": null, "change_of_volume_Å3_per_solute_atom": null}, "ground_state": {"method": "r²SCAN", "program": "dft", "energy_above_hull_meV_per_atom": 92, "magnetic_order": "antiferromagnetic"}, "notes_on_the_results": {"notes": ["With the Ge on Co, a check fails. It changes the moments of atoms over 5.1 Å away by up to 0.7 μB, so the supercell has left the crystal's magnetic state. So the numbers below are only as calculated, and none counts as a value.", "Its heat of solution on Sn1 is 0.08 eV, counted from Ge (space group Fd-3m). By these energies the host lies above a mixture of other phases, and so can't grow in equilibrium. The conditions that those would set stand in for its growth, with a chemical potential, counted from the element at 0 K, of 0.00 eV for Sn. The heat would be 0.28 eV on Sn2 and 1.08 eV on Co. At saturation the heat on Sn1 is 0.29 eV, with chemical potentials, counted from the elements at 0 K, of −0.21 eV for Ge and 0.00 eV for Sn, in equilibrium with elemental Co, elemental Sn and solid CoGe (structure by analogy). That heat depends on how stable solid CoGe really is, for which only a predicted structure was used. The higher the heat at saturation, the less dissolves. The host lies 92 meV per atom above its competing phases of other formulas, and is taken as level with them for the chemical potentials, which is a convention: setting them by the host and some of those phases could move a heat by many times that much.", "With the Ge on Sn1, relaxing moves the nearest atoms: 4 Co by 0.07 Å inwards; 3 Sn by 0.09 Å inwards on average. The Ge ends 0.03 Å off the site, and as nearest neighbours has 4 Co at 2.62 to 2.66 Å and 3 Sn at 2.77 to 3.00 Å. By the cell's stress and the host's bulk modulus, each atom of Ge would shrink the crystal by 6.2 Å³, or 30% of a mean atom's volume. The Ge has next to no moment.", "On Sn2 the Ge would change the volume by −5.3 Å³, and has 2 Co at 2.54 to 2.57 Å and 6 Sn at 2.92 to 3.19 Å.", "No site between the atoms was calculated. Each cell was relaxed again after the Ge had been pushed 0.3 Å off its place, so that no symmetry could hold it. That gained no more than 0.02 eV. A lower form may still have been missed. Zero-point motion and the entropy of vibrations are left out."]}, "run_times": {"this_property": ["Choice of a supercell: 3 s on 16 vCPUs (AMD EPYC).", "r²SCAN single point (32 atoms, 200 k-points, spin-polarised): 81 s on 16 vCPUs (AMD EPYC).", "r²SCAN single point, 8 runs (spin-polarised): from 84 s (32 atoms, 200 k-points) to 13 min (64 atoms, 100 k-points) on 16 vCPUs (AMD EPYC), summing to 68 min.", "r²SCAN relaxation in a fixed cell, 9 runs (64 atoms, 16 k-points, spin-polarised): from 3.9 min (5 steps) to 7.0 min (10 steps) on 16 vCPUs (AMD EPYC), summing to 48 min.", "Together these used 31 vCPU-hours.", "Its runs, timed or not, include those on the perfect crystal, but not any shared ones behind its elements' energies and its competing phases."]}}